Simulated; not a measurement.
{"formula": "PtSnS4", "space_group": "C2/m", "property": "one free layer's structure and bands, and the energy to peel it off the crystal", "method": {"name": "r²SCAN+rVV10, with HSE06 for the gap that is marked so", "program": "dft", "known_error": "In our tests its exfoliation energies lay within the wide scatter of measurements for three crystals and 35% under the one measurement for a fourth, the gaps of 11 monolayers were on average a fifth narrower than tunnelling spectra give on a substrate (which itself narrows them), and the ionisation energies of three dichalcogenides were within 0.15 eV of the usual values on a substrate, so that with the narrow gaps their affinities came out 0.4 to 0.6 eV too large, while wide-gap BN's ionisation energy was 1.5 eV too small. Those tests were all without HSE06."}, "notes": ["Here k is in the reciprocal vectors of the layer's cell.", "The layer's other figures leave out spin–orbit coupling.", "The shortest contact between the crystal's layers is S–S.", "The layer was relaxed with about 14 Å of vacuum between its images, keeping its symmetry, and wasn't tested for distortions or unstable vibrations. Its cell is converged to about 0.3% by its stress, with any steps made between relaxations in fixed cells.", "The space group and the ground state are the bulk crystal's, as are the sizes of the errors in the later notes, though their warnings about the method hold for the layer too.", "The remaining notes are on the crystal's structure and ground state.", "The gap in r²SCAN+rVV10 is typically 20 to 30% too narrow, by our tests."], "caution": "Some of these results are doubtful; see the notes after them.", "values": {"exfoliation_energy_meV_per_Å2": 20.2, "exfoliation_energy_meV_per_atom": 75, "layer_band_gap_eV": 1.45, "layer_gap_is_direct": false, "layer_least_direct_gap_eV": 1.98, "layer_valence_top_at": "Γ", "layer_conduction_bottom_at": "a point near k = (0.25, 0.26)", "layer_band_gap_hse06_eV": 2.13, "layer_band_gap_with_spin_orbit_eV": 1.49, "layer_ionisation_energy_eV": 6.4, "layer_electron_affinity_eV": 4.96, "layer_magnetic_order": "none", "layer_thickness_between_outermost_nuclei_Å": 2.81, "layer_strain_when_freed_percent": {"least": -0.4, "greatest": -0.2}, "layer_spacing_in_the_crystal_Å": 5.6, "shortest_contact_between_layers_Å": 3.57}, "structure": {"free_layer": {"layer_group_in_its_standard_setting": "p2/m11", "cell": {"a": 3.593, "b": 6.206, "gamma": 90.0}, "columns": ["element", "x", "y", "height_Å"], "atoms": [["Pt", 0.0, 0.0, 0.0], ["Sn", 0.5, 0.5, 0.0], ["S", 0.0, 0.6871, -1.403], ["S", 0.5, 0.1468, -1.304], ["S", 0.5, 0.8532, 1.304], ["S", 0.0, 0.3129, 1.403]], "relaxed_in": "r²SCAN+rVV10"}, "bulk_crystal": {"cell": {"a": 11.412, "b": 3.605, "c": 6.221, "beta": 100.86}, "sites": [["Pt", "2a", 0, 0, 0], ["Sn", "2d", 0, 0.5, 0.5], ["S", "4i", 0.1247, 0, 0.3552], ["S", "4i", 0.3841, 0, 0.1063]], "relaxed_in": "r²SCAN+rVV10", "starting_structure": "a calculated one from the Alexandria database"}}, "ground_state": {"method": "r²SCAN+rVV10", "program": "dft", "energy_above_hull_meV_per_atom": 3, "magnetic_order": "none"}, "notes_on_the_results": {"notes": ["Where the edges lie is less sure than the gap, since other valleys may come close.", "In HSE06, by the DFT code, at the same positions and without spin–orbit coupling, the layer's gap is 2.13 eV, indirect by 0.52 eV. The crystal's gap in HSE06 is 1.95 eV.", "In the DFT code's r²SCAN+rVV10, the layer's gap is 1.49 eV with spin–orbit coupling and 1.45 eV without."]}, "run_times": {"this_property": ["r²SCAN+rVV10 single point, 12 runs (6 atoms): from 9 s (18 k-points) to 16 s (28 k-points, cell with vacuum) on 4 vCPUs (AMD EPYC), summing to 2.4 min.", "r²SCAN+rVV10 relaxation in a fixed cell, 4 runs (6 atoms, 28 k-points, cell with vacuum, 4 steps): 12 to 17 s each on 4 vCPUs (AMD EPYC), summing to 59 s.", "r²SCAN+rVV10 single point with band energies, 2 runs (6 atoms, bands at 67 k-points, cell with vacuum): 8 s (24 k-points) and 15 s (28 k-points) on 16 vCPUs (AMD EPYC).", "r²SCAN+rVV10 single point with band energies, 4 runs (6 atoms, cell with vacuum): from 11 s (24 k-points, bands at 15 k-points) to 14 s (28 k-points, bands at 26 k-points) on 4 vCPUs (AMD EPYC), summing to 49 s.", "HSE06 single point with band energies (6 atoms, 70 k-points, bands at 7 k-points): 30 s on 32 vCPUs (AMD EPYC).", "HSE06 single point with band energies (6 atoms, 128 k-points, bands at 4 k-points): 20 s on 16 vCPUs (AMD EPYC).", "r²SCAN+rVV10+SOC single point with band energies (6 atoms, 18 k-points, bands at 14 k-points): 12 s on 16 vCPUs (AMD EPYC).", "Together these used 48 vCPU-minutes."]}}